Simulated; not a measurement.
{"formula": "Sc2Zr3", "space_group": "R-3m", "property": "magnetic ground state among collinear orders", "method": {"name": "r²SCAN", "program": "dft", "known_error": "On metals with no moment on V to Ni or in an f shell in our tests, it told rightly whether a magnet has a net moment or is an antiferromagnet in 4 of 7, gave moments to 7 of 18 that have no magnetic order, and made weak magnets' moments several times too large. Its competing phases and elements may have used any of our builds. Put on one zero, their energies agreed within 0.13 meV per atom in nine of ten, but about one magnetic run in fifty ended in another state."}, "notes": ["The moments are spins alone, and a site's is that within a sphere whose radius is about 0.4 of its atom's shortest bond.", "A label such as Zr2 counts that element's sites, in the structure's order.", "Another structure of this formula, one from our own calculations in space group P-1, lies 76 meV per atom below the crystal."], "caution": "Some of these results are doubtful; see the notes after them.", "structure": {"cell": {"a": 3.218, "c": 39.778}, "sites": [["Sc", "6c", 0, 0, 0.4], ["Zr", "3a", 0, 0, 0], ["Zr", "6c", 0, 0, 0.1987]], "relaxed_in": "r²SCAN", "starting_structure": "a calculated one from the Alexandria database"}, "values": {"magnetic_order": "antiferromagnetic", "kind_of_order_is_decided_in_this_method": true, "net_moment_μB_per_formula_unit": 0.0, "site_moments_μB": {"Sc": [0.03, -0.03], "Zr2": [0.12, -0.12]}, "list_of_orders": [{"order": "the ground state's order", "energy_meV_per_magnetic_atom": -5.1}, {"order": "parallel spins", "energy_meV_per_magnetic_atom": 0}, {"order": "no moments", "energy_meV_per_magnetic_atom": 1.4}]}, "ground_state": {"method": "r²SCAN", "program": "dft", "energy_above_hull_meV_per_atom": 90}, "notes_on_the_results": {"notes": ["By their coarse meshes of k-points, the list's energies can be several meV off.", "Spins are opposed in all of the Zr2–Zr2 pairs at 3.16 Å and in none at 3.22 Å. The spins form alternating (001) layers, 2.5 to 10.7 Å apart. DFT often gives a metal weak moments that the real one lacks, so this one's may not be real.", "This is the lowest state found from eight collinear starts. The list's distances and energies, per magnetic atom, are from rougher runs with fewer k-points, on the structure relaxed from parallel spins. With the two compared states relaxed and with the full k-points, this state lies 6.3 meV per magnetic atom below parallel spins. The atoms that count as magnetic here are 2/3 of the Zr."]}}